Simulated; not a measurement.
{"formula": "ScIn(BO3)2", "space_group": "R-3", "property": "point defect", "of": {"defect": "B vacancy"}, "method": {"name": "HSE06 supercell at one k-point, with the atoms held where r²SCAN left them after a search in PBEsol, and corrected for its size", "program": "VASP 6.6.1, with our DFT code for the band gap and the permittivities, and pydefect 0.10.1 for the correction"}, "notes": ["Charges from +3 to −3 were calculated, in a supercell of 80 atoms whose images lie 9.6 Å apart. There, at one mean-value k-point, away from Γ, VASP relaxed 36 defect structures with PBEsol, and then, with r²SCAN, the best at each charge that the defect held. A relaxation stops, often at its first step in the second functional, once it is predicted to gain under 4 meV more in the first or 8 meV in the second, and that gain is counted. One that runs out of steps may have up to 50 meV left. The size correction (after Kumagai and Oba) uses a static permittivity of 10.4 to 10.9 by axis.", "The remaining notes are on the crystal's structure and ground state.", "The gap in r²SCAN is typically 20 to 30% too narrow, by our tests."], "caution": "Some of these results are doubtful; see the notes after them.", "structure": {"cell": {"a": 4.804, "c": 15.387}, "sites": [["Sc", "3a", 0, 0, 0], ["In", "3b", 0, 0, 0.5], ["B", "6c", 0, 0, 0.2503], ["O", "18f", 0.0084, 0.2907, 0.7493]], "relaxed_in": "r²SCAN", "starting_structure": "a calculated one, made by putting other elements into a structure from the Materials Project or the Crystallography Open Database and relaxing it with the learned potential PET-OMat"}, "values": {"stable_charges": null, "transition_levels": null}, "ground_state": {"method": "r²SCAN", "program": "our DFT code", "energy_above_hull_meV_per_atom": 0, "magnetic_order": "none"}, "notes_on_the_results": {"notes": ["VASP then ran HSE06 on seven of the defect's structures and on the perfect cell, with the atoms held. Those are the states that were stable in r²SCAN or might become so, and the hybrid hasn't tested any other charge. The valence-band top is the perfect cell's highest level, moved by r²SCAN's step from its k-point to the true top, and the gap of 6.0 eV is HSE06's by our DFT code.", "Its levels in HSE06 aren't settled, since not every run finished soundly.", "Counting from the valence-band top, the study from r²SCAN's energies, in the same gap, has (+2/+1) at 1.21 eV; (+1/−1) at 2.51 eV; (−1/−2) at 2.76 eV; (−2/−3) at 3.19 eV.", "These further numbers aren't settled. By HSE06's own states, at +2, +1, 0, −1, −2 and −3, (+2/+1) lies 1.16 eV above the valence-band top, (+1/−2) lies 2.81 eV above the valence-band top and (−2/−3) lies 2.90 eV below the conduction-band bottom."], "on_the_method": {"known_error": "This sort of defect wasn't checked systematically, but donors' levels deeper than 0.1 eV were 0.3 eV from measured ones on average, and anion vacancies' 0.5 eV."}}, "run_times": {"this_property": ["Our DFT code, r²SCAN single point (10 atoms, 100 k-points): 7 s on 4 vCPUs (Intel Xeon Platinum 8488C).", "Our DFT code, HSE06 single point with band energies (10 atoms, 4×4×4 k-mesh, bands at 1 k-point): 16 s on 16 vCPUs (AMD EPYC).", "Our DFT code, r²SCAN single point with band energies (10 atoms, 196 k-points, bands at 4 k-points): 6 s on 4 vCPUs (Intel Xeon).", "Our DFT code, r²SCAN DFPT Γ-point phonons, permittivity and Born charges with their ground state (10 atoms, 100 k-points, further k-points of its own for the field's response): 15 s on 16 vCPUs (AMD EPYC).", "pydefect, finite-size charge corrections, 43 runs: 2 to 3 s each on 4 vCPUs, summing to 91 s.", "Its runs, timed or not, include those on the perfect crystal, and the semilocal search for the defect's structures."]}}